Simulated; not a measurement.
{"formula": "Cs2NaC6N9", "space_group": "P6_3/m", "property": "phonon spectrum", "method": {"name": "harmonic phonons by finite displacements in r²SCAN", "program": "The DFT code for the forces and phonopy 4.13 for the interpolation, with our own scripts for the force constants and sums", "known_error": "In our tests of r²SCAN on insulators without moments, the highest optical frequency at Γ, without any longitudinal shift, was typically 1.3% from the measured one (91 crystals) and the entropy at 298 K 1.2% (62), with nine in ten within about 6 and 4%, but one soft polar mode was 30% too low."}, "notes": ["The force constants are from frozen waves at 4 distinct wavevectors, on a superlattice that is at least 14 Å across.", "The LO–TO splitting is from Born charges and ε∞ found by perturbation theory with r²SCAN.", "The optical frequencies at Γ are without the shift of the longitudinal modes.", "The sums over the modes are given whether or not the crystal survives to each temperature, and leave out anharmonicity and thermal expansion.", "An instability between the calculated wavevectors could be missed, as could a weak one to a uniform strain.", "The Debye temperature is that of a Debye spectrum with the same mean frequency, and can lie far from the usual one, which rests on the sound waves.", "The dispersion's lines are in the reciprocal axes of the conventional cell, and run from Γ up to the wave that doubles the primitive cell. A point with * is interpolated, which is least sure for the lowest branches, and can make a real mode imaginary. At ζ = 0 the longitudinal modes have their shift for that direction. Only the lowest and the highest modes are listed, and … stands for the rest.", "The remaining notes are on the crystal's structure and ground state.", "The gap in r²SCAN is typically 20 to 30% too narrow, by our tests."], "caution": "Some of these results are doubtful; see the notes after them.", "values": {"has_imaginary_modes": null, "highest_frequency_cm-1": 2314, "optical_frequencies_at_gamma_cm-1": [19, 19, 48, 52, 52, 52, 55, 55, 57, 62, 62, 63, 63, 69, 70, 78, 78, 79, 81, 81, 84, 90, 90, 94, 96, 96, 96, 96, 96, 110, 118, 122, 122, 127, 127, 142, 142, 142, 142, 149, 149, 152, 162, 190, 190, 190, 195, 195, 204, 204, 213, 213, 215, 215, 217, 230, 248, 525, 525, 525, 525, 533, 534, 536, 536, 536, 536, 545, 545, 557, 557, 557, 557, 568, 568, 664, 664, 667, 667, 667, 667, 937, 937, 937, 937, 939, 939, 1400, 1400, 1400, 1400, 1404, 1410, 2205, 2205, 2209, 2209, 2247, 2262, 2262, 2262, 2262, 2274, 2274, 2313], "highest_longitudinal_frequency_at_gamma_cm-1": 2314, "frequencies_at_zone_boundary_cm-1": {"A": [12, 12, 12, 12, 41, 41, 52, 52, 54, 54, 54, 54, 62, 62, 62, 62, 72, 72, 84, 84, 84, 84, 84, 84, 89, 89, 89, 89, 99, 99, 107, 107, 109, 109, 109, 109, 133, 133, 133, 133, 148, 148, 148, 148, 164, 164, 192, 192, 192, 192, 199, 199, 211, 211, 214, 214, 214, 214, 247, 247, 525, 525, 525, 525, 534, 534, 536, 536, 536, 536, 545, 545, 557, 557, 557, 557, 568, 568, 664, 664, 667, 667, 667, 667, 937, 937, 937, 937, 939, 939, 1400, 1400, 1400, 1400, 1410, 1410, 2207, 2207, 2207, 2207, 2262, 2262, 2262, 2262, 2274, 2274, 2313, 2313], "M": [32, 36, 40, 40, 40, 40, 48, 50, 50, 51, 55, 57, 60, 60, 62, 63, 68, 78, 81, 81, 81, 83, 89, 89, 93, 94, 95, 96, 96, 102, 103, 115, 115, 119, 120, 127, 132, 136, 136, 140, 143, 146, 147, 152, 163, 164, 180, 181, 192, 194, 195, 196, 205, 212, 213, 218, 220, 226, 232, 234, 525, 525, 534, 534, 534, 536, 536, 536, 538, 538, 541, 542, 556, 556, 560, 560, 565, 565, 665, 665, 666, 666, 668, 668, 938, 938, 938, 938, 940, 940, 1400, 1400, 1401, 1402, 1404, 1404, 2204, 2209, 2219, 2224, 2240, 2251, 2264, 2265, 2266, 2267, 2269, 2270], "L": [39, 39, 39, 39, 41, 41, 45, 45, 50, 50, 55, 55, 60, 60, 65, 65, 77, 77, 83, 83, 83, 83, 88, 88, 91, 91, 94, 94, 101, 101, 112, 112, 115, 115, 119, 119, 132, 132, 138, 138, 142, 142, 151, 151, 165, 165, 180, 180, 195, 195, 199, 199, 204, 204, 216, 216, 226, 226, 230, 230, 525, 525, 534, 534, 535, 535, 536, 536, 538, 538, 542, 542, 556, 556, 560, 560, 565, 565, 665, 665, 666, 666, 668, 668, 938, 938, 938, 938, 939, 939, 1400, 1400, 1402, 1402, 1404, 1404, 2207, 2207, 2226, 2226, 2242, 2242, 2265, 2265, 2267, 2267, 2269, 2269]}, "dispersion_cm-1": {"(ζ, 0, 0)": {"ζ = 0": [0, 0, 0, 19, 19, 48, 52, 52, 52, 55, 55, 57, 62, 63, 63, 66, 69, 70, 78, 78, 79, 81, 81, "…", 2262, 2266, 2274, 2274, 2313], "ζ = 1/4*": [17, 23, 28, 36, 37, 44, 49, 52, 52, 52, 53, 57, 60, 62, 63, "…", 2264, 2267, 2272, 2272, 2287], "ζ = 1/2": [32, 36, 40, 40, 40, 40, 48, 50, 50, 51, 55, 57, 60, 60, 62, "…", 2265, 2266, 2267, 2269, 2270]}, "(ζ, ζ, 0)": {"ζ = 0": [0, 0, 0, 19, 19, 48, 52, 52, 52, 55, 55, 57, 62, 63, 63, 66, 69, 70, 78, 78, 79, 81, 81, "…", 2262, 2266, 2274, 2274, 2313], "ζ = 1/3*": [35, 35, 39, 42, 46, 46, 46, 46, 52, 52, 53, 56, 59, 61, 61, 64, 67, 79, 79, 85, 85, 86, "…", 2242, 2265, 2265, 2267, 2267, 2269, 2269], "ζ = 1/2": [32, 36, 40, 40, 40, 40, 48, 50, 50, 51, 55, 57, 60, 60, 62, "…", 2265, 2266, 2267, 2269, 2270]}, "(0, 0, ζ)": {"ζ = 0": [0, 0, 0, 19, 19, 48, 52, 52, 52, 55, 55, 57, 62, 62, 63, 63, 70, 78, 78, 79, 81, 81, 81, 85, "…", 2262, 2262, 2274, 2274, 2313, 2314], "ζ = 1/4*": [6, 6, 17, 17, 24, 47, 52, 53, 53, 55, 55, 55, 62, 62, 63, 63, 70, 76, 80, 80, 81, 83, 83, "…", 2262, 2262, 2274, 2274, 2313, 2314], "ζ = 1/2": [12, 12, 12, 12, 41, 41, 52, 52, 54, 54, 54, 54, 62, 62, 62, 62, 72, 72, 84, 84, 84, 84, 84, 84, 89, 89, 89, 89, 99, 99, 107, 107, 109, 109, 109, 109, 133, 133, 133, 133, 148, 148, 148, 148, 164, 164, "…", 1410, 1410, 2207, 2207, 2207, 2207, 2262, 2262, 2262, 2262, 2274, 2274, 2313, 2313]}}, "density_of_states": {"bin_width_cm-1": 200, "percent_of_modes": [48, 8, 17, 6, 6, 0, 1, 5, 0, 0, 0, 11]}, "mean_frequency_cm-1": 572, "mean_frequency_by_element_cm-1": {"Cs": 53, "Na": 183, "C": 833, "N": 557}, "debye_temperature_of_the_mean_frequency_K": 1098, "widest_gap_cm-1": 794, "branch_groups": [{"branches": 60, "range_cm-1": [0, 248], "kinetic_energy_percent": {"N": 54, "Cs": 20, "C": 16}}, {"branches": 12, "range_cm-1": [525, 545], "kinetic_energy_percent": {"C": 71, "N": 29}}, {"branches": 6, "range_cm-1": [556, 568], "kinetic_energy_percent": {"C": 80, "N": 20}}, {"branches": 6, "range_cm-1": [664, 669], "kinetic_energy_percent": {"C": 71, "N": 29}}, {"branches": 6, "range_cm-1": [937, 940], "kinetic_energy_percent": {"N": 83, "C": 17}}, {"branches": 6, "range_cm-1": [1400, 1410], "kinetic_energy_percent": {"N": 99}}, {"branches": 12, "range_cm-1": [2204, 2314], "kinetic_energy_percent": {"C": 66, "N": 34}}], "zero_point_energy_meV_per_atom": 106.5, "vibrational_free_energy_meV_per_atom": {"50 K": 106, "100 K": 102, "200 K": 86, "298 K": 63, "600 K": -39, "1000 K": -224}, "vibrational_entropy_J_per_K_mol_atoms": {"50 K": 4.4, "100 K": 10.6, "200 K": 19.3, "298 K": 25.6, "600 K": 38.7, "1000 K": 49.6}, "isochoric_heat_capacity_J_per_K_mol_atoms": {"50 K": 6.7, "100 K": 10.8, "200 K": 14.6, "298 K": 16.8, "600 K": 20.4, "1000 K": 22.5}, "isochoric_specific_heat_at_298_K_J_per_g_K": 0.622, "mean_on_site_force_constant_N_per_m": {"Cs": 26, "Na": 50, "C": 926, "N": 601}, "rms_displacement_along_one_axis_at_298_K_Å": null, "rms_displacement_along_one_axis_at_0_K_Å": null, "rms_displacement_by_axis_at_298_K_Å": null}, "structure": {"cell": {"a": 7.01, "c": 14.721}, "sites": [["Cs", "4f", "1/3", "2/3", 0.0716], ["Na", "2b", 0, 0, 0], ["C", "12i", 0.1442, 0.3403, 0.6726], ["N", "6h", 0.357, 0.2907, 0.25], ["N", "12i", 0.13, 0.8025, 0.5984]], "relaxed_in": "r²SCAN", "starting_structure": "a calculated one from the Materials Project"}, "ground_state": {"method": "r²SCAN", "program": "dft", "energy_above_hull_meV_per_atom": 118, "magnetic_order": "none"}, "notes_on_the_results": {"notes": ["The mode of 12 cm⁻¹ at A is within the calculation's noise of zero, and so might be imaginary.", "The zone's boundary is listed only where a wave doubles the cell. The softest mode there has 59% of its kinetic energy on Cs, 25% on N and 11% on C, and moves the atoms mostly perpendicular to c.", "A mode at Γ or on the zone's boundary is too soft, beside the calculation's noise, to be sure of its frequency or that it's real, so the displacements are unsettled and may be far off, and the sums at 50 to 200 K are less sure than the rest."]}, "run_times": {"this_property": ["r²SCAN single point (36 atoms, 24 k-points): 44 s on 4 vCPUs (AMD EPYC).", "r²SCAN single point, 86 runs: from 7 s (36 atoms, 24 k-points) to 50 s (72 atoms, 12 k-points) on 16 vCPUs, summing to 32 min.", "r²SCAN DFPT permittivity and Born charges with their ground state (36 atoms, 32 k-points, further k-points of its own for the field's response): 34 s on 16 vCPUs (Intel Xeon).", "phonopy, phonon spectrum and thermal properties from given force constants (36 atoms): 27 s on 4 vCPUs (Intel Xeon).", "phonopy, phonon density of states from given force constants (36 atoms): 8 s on 4 vCPUs (Intel Xeon).", "phonopy, phonon dispersion from given force constants (36 atoms): 3 s on 4 vCPUs (Intel Xeon).", "Together these used 8.8 vCPU-hours."]}}